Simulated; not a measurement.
{"material": "amorphous Al₈₃Hf₁₇ oxynitride with 28% N", "nominal_atomic_percent": {"Al": 34.72, "Hf": 7.11, "N": 16.29, "O": 41.88}, "how_its_cells_were_made": "The learned potential PET-MAD-S 1.6 cooled 6 melts of about 98 atoms (starting temperature 3600 to 4000 K) at 80 to 89 K/ps, with its pressure corrected to DFT's, to 45% of their starting temperature, and then to 300 K in a few ps. VASP, in r²SCAN+rVV10 without spin, then relaxed each glass's atoms and volume at 0 K. Springs kept the hot anions from pairing. So fast a quench leaves more disorder than a real glass has, and the composition may really crystallise or unmix.", "cells": 6, "density": {"method": "The volume that VASP's r²SCAN+rVV10 gave after the learned potential's quench.", "known_error": "It was 4% from the measured density (root mean square) in 45 oxide glasses and dense films.", "g_per_cm3": 4.62}, "thermal_conductivity": {"method": "Calculated by the harmonic theory of Allen and Feldman, in r²SCAN+rVV10 without spin, by our plane-wave PAW DFT code. That relaxed each cell's atoms again at its volume, to 0.003 eV/Å, and found its force constants by perturbation theory, at 500 eV and Γ. They were interpolated to 4×4×4 wavevectors, with the long-ranged forces of the Born charges. A mode's diffusivity sums its couplings to the others by the heat flux, and we gave that sum's delta function a Gaussian's standard deviation of 1.5 meV, which is four spacings of the lower half of the modes. The modes have Bose–Einstein statistics, and the structure is frozen at every temperature. Anharmonicity, the long free paths of sound waves, any electrons' heat and a film's interfaces are left out.", "known_error": "It usually reads low, and it failed its check on films. For about 55 bulk oxide glasses at room temperature, it gave a median 0.8 of the measured value, and 0.65 to 1.1 for eight in ten. About a quarter of those were measured as diffusivities, which we multiplied by our own heat capacities. For 19 oxide and nitride films the median was 0.8 too, but that range was 0.5 to 1.6, and it predicted the changes between one laboratory's films no better than assuming none. In–Zn and In–Ga–Zn oxides read 0.45 to 0.75, and no oxide of Hf or Zr could be checked. Other temperatures are nearly unchecked, and the cold values can be much lower still, as Si₃N₄'s was at 100 K.", "numerical_tests": "In tests on three to fourteen oxide cells each, other k-points, a higher cutoff or HSE06 moved the value at 300 K by under 2%. Twice the atoms moved Al₂O₃'s by 2%, and SiO₂'s by −1 ± 8%. VASP's force constants, with our own sum, agreed within 3% in two cells.", "at_300_k_w_per_m_k": 1.15, "its_standard_error_over_the_cells": 0.01, "by_cell_at_300_k_w_per_m_k": {"1": 1.19, "2": 1.13, "3": 1.14, "4": 1.15, "5": 1.13, "6": 1.15}, "thermal_diffusivity_at_300_k_mm2_per_s": 0.47, "by_temperature_w_per_m_k": {"100 K": 0.416, "150 K": 0.673, "200 K": 0.879, "250 K": 1.03, "300 K": 1.15, "400 K": 1.3, "500 K": 1.38, "600 K": 1.44}}, "minimum_thermal_conductivity": {"method": "Cahill and Pohl's formula, for comparison, with the speeds of sound from Voigt's averages of VASP's r²SCAN+rVV10 elastic constants. For those a learned potential proposed how the ions follow a strain.", "known_error": "For about 75 oxides and nitrides, the value at 300 K was a median 1.0 times the measured one, and 0.7 to 1.6 for eight in ten. Such cells' Young's moduli average about a fifth under the measured ones, so the speeds are probably a tenth low.", "longitudinal_and_transverse_speeds_km_per_s": [7.19, 3.9], "at_300_k_w_per_m_k": 1.3, "at_high_temperature_w_per_m_k": 1.7}, "thermodynamics": {"method": "Our harmonic sums over the same r²SCAN+rVV10 modes of our DFT code, at constant volume.", "known_error": "They weren't checked against measurements. They leave out anharmonicity, expansion, the glass transition and the configurational entropy.", "heat_capacity_j_per_g_k": {"100 K": 0.16, "150 K": 0.275, "200 K": 0.378, "250 K": 0.463, "300 K": 0.529, "400 K": 0.62, "500 K": 0.675, "600 K": 0.709}, "vibrational_entropy_at_300_k_j_per_k_and_mole_of_atoms": 14.1, "zero_point_energy_mev_per_atom": 87.3}, "vibrations": {"method": "Our sums over the same harmonic r²SCAN+rVV10 modes and Allen–Feldman diffusivities of our DFT code, with the cells pooled. A participation ratio is 1 where all atoms share a mode's energy equally.", "known_error": "They weren't checked against measurements. In four cells of various glasses, VASP's wavenumbers agreed within about 5 cm⁻¹ (root mean square). So small a cell describes the lowest band poorly, and overstates a localised mode's participation ratio.", "columns": ["per cent of the modes", "their mean diffusivity in mm²/s", "per cent of the conductivity at 300 K", "their mean participation ratio at Γ", "per cent of the infrared intensity at Γ, by the Born charges of every cell"], "by_wavenumber_per_cm": {"0 to 100": [3.8, 0.767, 9.3, 0.11, 0.6], "100 to 200": [11.0, 0.509, 17.3, 0.3, 2.5], "200 to 300": [14.0, 0.551, 22.0, 0.45, 4.7], "300 to 400": [14.2, 0.53, 19.3, 0.45, 10.0], "400 to 500": [12.8, 0.461, 13.1, 0.43, 11.5], "500 to 600": [12.9, 0.365, 8.8, 0.41, 20.0], "600 to 700": [11.0, 0.287, 4.8, 0.34, 22.9], "700 to 800": [9.4, 0.257, 3.0, 0.27, 17.1], "800 to 900": [7.6, 0.257, 1.9, 0.2, 8.1], "900 to 1000": [3.1, 0.208, 0.5, 0.11, 2.5], "1000 to 1100": [0.1, 0.034, 0.0, 0.02, 0.2]}}, "dielectric_response": {"method": "Perturbation theory in r²SCAN+rVV10 by our DFT code, on a shifted 2×2×2 mesh, with the ions' part from the harmonic modes at Γ. One soft mode can dominate that part in a cell, so these are medians over every cell.", "known_error": "These weren't themselves checked against measurements. In 356 oxide cells both constants were a median 2% above those of a method in VASP, whose static constant erred by about 25% against measured oxides. That one was 1.6 to 1.8 times too high for five of nine films with much La or Zr, and only 0.4 to 0.6 of the four highest measured constants, those of Nb₂O₅, SrTa₂O₆, LaLuO₃ and a bismuth borate.", "electronic_dielectric_constant": 3.65, "static_dielectric_constant": 11.4, "mean_born_charges_e": {"Al": 2.77, "Hf": 4.46, "N": -2.45, "O": -2.1}}, "run_times": ["r²SCAN+rVV10 relaxation, perturbation theory with a field and Allen–Feldman sums in our DFT code, 6 runs (98 atoms): 371 to 547 s each on 16 vCPUs (AMD EPYC)."]}